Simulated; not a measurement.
{"formula": "BaMoOF4", "space_group": "Pbcm", "property": "magnetic ground state among collinear orders", "method": {"name": "r²SCAN+U (U = 2.7 eV on Mo)", "program": "dft", "known_error": "On oxides and halides with a U in our tests, it told rightly whether a magnet has a net moment or is an antiferromagnet in 158 of 184, missed measured ordered moments by 0.3 μB on average, and gave an order to 10 of 11 that really have none. Its competing phases and elements may have used one too. Put on one zero, their energies agreed within 0.13 meV per atom in nine of ten, but about one magnetic run in fifty ended in another state."}, "notes": ["The moments are spins alone, and a site's is that within a sphere whose radius is about 0.4 of its atom's shortest bond. That holds only a third to three quarters of a 4d or 5d ion's spin.", "A label such as F1 counts that element's sites, in the structure's order.", "The gap in r²SCAN+U may be too narrow, but a U on Mo or W can also open a gap in a crystal that is really a metal."], "caution": "Some of these results are doubtful; see the notes after them.", "structure": {"cell": {"a": 5.198, "b": 14.048, "c": 5.72}, "sites": [["Ba", "4d", 0.2401, 0.0917, 0.25], ["Mo", "4d", 0.1889, 0.8246, 0.25], ["O", "4c", 0.9493, 0.25, 0], ["F", "4d", 0.1135, 0.4181, 0.25], ["F", "4d", 0.4817, 0.2509, 0.25], ["F", "8e", 0.3329, 0.5796, 0.5173]], "relaxed_in": "r²SCAN+U (U = 2.7 eV on Mo)", "starting_structure": "a guess, made by putting other elements into another crystal's structure, and relaxing or resizing it with learned potentials"}, "values": {"magnetic_order": "ferromagnetic", "kind_of_order_is_decided_in_this_method": false, "net_moment_μB_per_formula_unit": 2.0, "magnetisation_T": 0.22, "site_moments_μB": {"Mo": 1.1, "O": -0.06, "F1": 0.04, "F2": 0.05}, "list_of_orders": [{"order": "spins opposed in none of the Mo–Mo pairs at 3.55 Å, all at 5.20 Å and all at 6.03 Å", "energy_meV_per_magnetic_atom": -0.2}, {"order": "spins opposed in none of the Mo–Mo pairs at 3.55 Å, all at 5.20 Å and none at 6.03 Å", "energy_meV_per_magnetic_atom": -0.2}, {"order": "spins opposed in none of the Mo–Mo pairs at 3.55 Å, none at 5.20 Å and all at 6.03 Å", "energy_meV_per_magnetic_atom": -0.1}, {"order": "parallel spins", "energy_meV_per_magnetic_atom": 0}, {"order": "spins opposed in all of the Mo–Mo pairs at 3.55 Å, none at 5.20 Å and all at 6.03 Å", "energy_meV_per_magnetic_atom": 103}]}, "ground_state": {"method": "r²SCAN+U", "program": "dft", "energy_above_hull_meV_per_atom": 0}, "notes_on_the_results": {"notes": ["By their coarse meshes of k-points, the list's energies can be several meV off.", "The magnetic order is undecided, since the lowest states are too close to rank with confidence. One of them has opposed spins and no net moment, and the values are for another.", "No state is clearly lower than this one, of those found from 18 collinear starts. The list's distances and energies, per Mo, are from rougher runs with fewer k-points, on the structure relaxed from parallel spins. With the two compared states relaxed and with the full k-points, the lowest of them lies 0.1 meV per Mo below this state, which is too little to count. In the rougher runs, an opposed order at −0.2 meV per Mo has a gap in r²SCAN+U that is 0.11 eV wider than parallel spins'. The list leaves out further states, from +52 up.", "The electrons with a U may settle in several states, and this is the lowest that a search found in this cell."]}}